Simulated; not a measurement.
{"formula": "CoSeO3·H2O", "space_group": "P2_1/c", "property": "band gap and magnetic moments under pressure", "method": {"name": "r²SCAN+U+rVV10 (U = 2.3 eV on Co), from cells of slightly less and more volume with the shape and atoms relaxed, at 0 K", "program": "dft", "known_error": "In our tests of r²SCAN on nine mostly stiff crystals without moments, the gap's dE/d ln V was on average 1.0 eV from the measured one and its dE/dP 7 meV per GPa, though a soft crystal's error per GPa can be many times that, and those tests say nothing of a magnet's slopes."}, "notes": ["Its molecules, chains or layers are only weakly bound to one another, so the modulus, and any slope per GPa, is rough.", "The remaining notes are on the crystal's structure and ground state.", "In our tests on oxides, the gap in r²SCAN with a U missed measured ones by 0.5 eV on average, and was about as often too wide as too narrow.", "r²SCAN+U+rVV10 can choose the wrong magnetic order, or give one to a crystal that really has none."], "caution": "Some of these results are doubtful; see the notes after them.", "values": {"gap_slope_with_pressure_meV_per_GPa": -27.2, "gap_slope_with_log_volume_eV": 0.77, "least_direct_gap_slope_with_log_volume_eV": null, "log_moment_slope_with_log_volume": 0.03, "hydrostatic_bulk_modulus_GPa": 28.4}, "structure": {"cell": {"a": 4.77, "b": 12.782, "c": 7.307, "beta": 129.36}, "sites": [["Co", "4e", 0.2038, 0.2318, 0.3835], ["H", "4e", 0.2611, 0.6104, 0.9577], ["H", "4e", 0.4477, 0.6277, 0.2238], ["Se", "4e", 0.3801, 0.5979, 0.6141], ["O", "4e", 0.047, 0.6295, 0.6205], ["O", "4e", 0.2556, 0.1737, 0.6633], ["O", "4e", 0.2988, 0.674, 0.3864], ["O", "4e", 0.5026, 0.1113, 0.3845]], "relaxed_in": "r²SCAN+U+rVV10 (U = 2.3 eV on Co)", "starting_structure": "a calculated one from the Materials Project"}, "ground_state": {"method": "r²SCAN+U+rVV10", "program": "dft", "energy_above_hull_meV_per_atom": 8, "band_gap_eV": 3.51, "magnetic_order": "antiferromagnetic"}, "notes_on_the_results": {"notes": ["With 2% less and more volume (steps of 0.02 in ln V), and the shape and atoms relaxed, in the same magnetic order, the pressure changes by +0.63 and −0.50 GPa, which is a bulk modulus of 28.4 GPa. Each 1% of volume changes a by 0.10%, b by 0.78% and c by 0.14%, and the angles too.", "The r²SCAN+U+rVV10 gap changes by −16 meV when squeezed and by +15 meV when stretched, so dE/d ln V is 0.77 eV and dE/dP is −27.2 meV per GPa.", "The least direct gap changes by −23 meV when squeezed and by +13 meV when stretched. Those make no single slope. The squeezed side alone gives a dE/d ln V of 1.14 eV and the stretched side 0.64, and neither counts as a result.", "The integral of the spin density's size, which is 0.37 μB per atom, changes by −0.06% when squeezed and by +0.05% when stretched, so d ln m/d ln V is 0.03.", "A slope of under 1 eV in the volume is within the method's error, so even its sign is unsure."]}, "run_times": {"this_property": ["r²SCAN+U+rVV10 relaxation in a fixed cell, 7 runs (32 atoms, 112 k-points, spin-polarised): from 3.2 min (2 steps) to 7.7 min (7 steps) on 16 vCPUs, summing to 34 min.", "r²SCAN+U+rVV10 single point with band energies, 3 runs (32 atoms, 112 k-points, bands at 44 k-points, spin-polarised): 53 to 92 s each on 16 vCPUs, summing to 3.9 min.", "Together these used 10 vCPU-hours."]}}